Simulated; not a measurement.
{"formula": "Na2Ge2S5", "space_group": "Cmcm", "property": "phonon spectrum", "method": {"name": "harmonic phonons by finite displacements in r²SCAN", "program": "The DFT code for the forces and phonopy 4.13 for the interpolation, with our own scripts for the force constants and sums", "known_error": "In our tests of r²SCAN on insulators without moments, the highest optical frequency at Γ, without any longitudinal shift, was typically 1.3% from the measured one (91 crystals) and the entropy at 298 K 1.2% (62), with nine in ten within about 6 and 4%, but one soft polar mode was 30% too low."}, "notes": ["The force constants are from frozen waves at 6 distinct wavevectors, on a superlattice that is at least 18 Å across.", "The LO–TO splitting is from Born charges and ε∞ found by perturbation theory with r²SCAN.", "The optical frequencies at Γ are without the shift of the longitudinal modes.", "The sums over the modes are given whether or not the crystal survives to each temperature, and leave out anharmonicity and thermal expansion.", "An instability between the calculated wavevectors could be missed, as could a weak one to a uniform strain.", "The Debye temperature is that of a Debye spectrum with the same mean frequency, and can lie far from the usual one, which rests on the sound waves.", "The dispersion's lines are in the reciprocal axes of the conventional cell, and run from Γ up to the wave that doubles the primitive cell. A point with * is interpolated, which is least sure for the lowest branches, and can make a real mode imaginary. At ζ = 0 the longitudinal modes have their shift for that direction. Only the lowest and the highest modes are listed, and … stands for the rest.", "Wavevectors q are in the reciprocal axes of the conventional cell.", "The remaining notes are on the crystal's structure and ground state.", "A real form can lie above another if it is made at high pressure or temperature. DFT can also misrank two forms, as r²SCAN puts rutile above anatase, and hcp Co above bcc.", "The gap in r²SCAN is typically 20 to 30% too narrow, by our tests."], "caution": "Some of these results are doubtful; see the notes after them.", "values": {"has_imaginary_modes": null, "highest_frequency_cm-1": 461, "optical_frequencies_at_gamma_cm-1": [27, 30, 38, 40, 46, 47, 52, 58, 65, 67, 71, 73, 73, 74, 76, 77, 81, 81, 82, 87, 88, 93, 94, 96, 97, 100, 106, 106, 110, 112, 113, 113, 113, 114, 116, 117, 120, 121, 125, 128, 129, 132, 135, 137, 141, 141, 143, 158, 158, 160, 161, 163, 165, 170, 171, 171, 172, 172, 176, 178, 178, 179, 181, 181, 190, 194, 196, 200, 201, 201, 203, 204, 204, 338, 342, 342, 343, 343, 348, 350, 352, 356, 357, 362, 364, 367, 371, 376, 377, 386, 387, 387, 392, 394, 399, 401, 402, 434, 436, 445, 451, 451, 453, 454, 457], "highest_longitudinal_frequency_at_gamma_cm-1": 460, "frequencies_at_zone_boundary_cm-1": {"q = (1, 0, 0)": [15, 29, 31, 36, 37, 40, 45, 45, 48, 54, 55, 56, 69, 69, 74, 74, 74, 81, 81, 84, 89, 92, 92, 94, 94, 94, 98, 98, 101, 101, 106, 111, 112, 113, 114, 115, 116, 119, 120, 125, 126, 128, 130, 132, 132, 134, 134, 138, 139, 147, 148, 151, 155, 161, 163, 164, 165, 166, 167, 170, 176, 177, 178, 179, 180, 185, 188, 192, 193, 197, 201, 202, 202, 204, 208, 211, 339, 341, 342, 343, 346, 346, 351, 354, 356, 358, 363, 364, 368, 370, 371, 381, 383, 390, 396, 398, 398, 404, 405, 409, 432, 437, 443, 450, 450, 453, 459, 461], "q = (1/2, 1/2, 0)": [17, 22, 22, 35, 35, 39, 48, 49, 50, 52, 52, 54, 71, 71, 72, 73, 73, 80, 81, 84, 86, 86, 89, 91, 91, 95, 100, 100, 102, 103, 108, 109, 111, 112, 114, 114, 115, 116, 120, 123, 124, 125, 125, 130, 133, 135, 138, 139, 146, 148, 148, 159, 160, 160, 163, 164, 168, 168, 169, 170, 173, 174, 176, 181, 182, 183, 183, 192, 195, 198, 200, 202, 203, 203, 207, 209, 339, 342, 342, 343, 345, 347, 350, 353, 356, 357, 362, 364, 367, 371, 372, 379, 385, 387, 392, 397, 397, 398, 398, 414, 434, 436, 446, 446, 453, 457, 458, 459], "q = (0, 0, 1/2)": [24, 24, 25, 25, 39, 39, 46, 46, 56, 56, 61, 61, 67, 67, 74, 74, 76, 76, 81, 81, 83, 83, 88, 88, 96, 96, 102, 102, 104, 104, 107, 107, 109, 109, 116, 116, 117, 117, 120, 120, 123, 123, 125, 125, 125, 125, 141, 141, 149, 149, 156, 156, 160, 160, 161, 161, 166, 166, 171, 171, 172, 172, 179, 179, 185, 185, 190, 190, 194, 194, 200, 200, 201, 201, 210, 210, 342, 342, 343, 343, 345, 345, 350, 350, 357, 357, 365, 365, 369, 369, 376, 376, 383, 383, 391, 391, 398, 398, 407, 407, 442, 442, 450, 450, 452, 452, 455, 455], "q = (1, 0, 1/2)": [31, 31, 41, 41, 43, 43, 44, 44, 57, 57, 58, 58, 67, 67, 71, 71, 75, 75, 85, 85, 90, 90, 91, 91, 96, 96, 101, 101, 104, 104, 110, 110, 111, 111, 115, 115, 116, 116, 123, 123, 130, 130, 130, 130, 134, 134, 136, 136, 140, 140, 146, 146, 156, 156, 164, 164, 167, 167, 170, 170, 171, 171, 175, 175, 189, 189, 195, 195, 195, 195, 196, 196, 202, 202, 209, 209, 340, 340, 343, 343, 346, 346, 352, 352, 357, 357, 363, 363, 369, 369, 375, 375, 387, 387, 396, 396, 403, 403, 404, 404, 438, 438, 447, 447, 450, 450, 460, 460], "q = (1/2, 1/2, 1/2)": [32, 32, 36, 36, 40, 40, 52, 52, 54, 54, 55, 55, 67, 67, 70, 70, 74, 74, 82, 82, 89, 89, 93, 93, 97, 97, 98, 98, 103, 103, 107, 107, 113, 113, 116, 116, 118, 118, 121, 121, 122, 122, 128, 128, 130, 130, 138, 138, 146, 146, 152, 152, 158, 158, 164, 164, 166, 166, 168, 168, 173, 173, 177, 177, 187, 187, 191, 191, 194, 194, 200, 200, 202, 202, 207, 207, 341, 341, 342, 342, 346, 346, 351, 351, 357, 357, 364, 364, 369, 369, 375, 375, 386, 386, 390, 390, 399, 399, 409, 409, 440, 440, 445, 445, 454, 454, 457, 457]}, "dispersion_cm-1": {"(ζ, 0, 0)": {"ζ = 0": [0, 0, 0, 27, 30, 38, 40, 46, 47, 52, 58, 66, 67, 73, 73, 74, 76, "…", 451, 453, 454, 457, 459], "ζ = 1/2*": [12, 28, 30, 34, 38, 40, 42, 42, 50, 51, 52, 56, 69, 70, 74, "…", 447, 452, 456, 458, 459], "ζ = 1": [15, 29, 31, 36, 37, 40, 45, 45, 48, 54, 55, 56, 69, 69, 74, 74, "…", 450, 450, 453, 459, 461]}, "(0, ζ, 0)": {"ζ = 0": [0, 0, 0, 27, 30, 38, 40, 46, 47, 52, 58, 65, 67, 71, 73, 74, 76, "…", 451, 453, 454, 457, 460], "ζ = 1/2*": [18, 23, 26, 35, 38, 42, 43, 44, 48, 48, 50, 56, 70, 71, 71, "…", 450, 452, 454, 457, 461], "ζ = 1": [15, 29, 31, 36, 37, 40, 45, 45, 48, 54, 55, 56, 69, 69, 74, 74, "…", 450, 450, 453, 459, 461]}, "(0, 0, ζ)": {"ζ = 0": [0, 0, 0, 27, 32, 38, 40, 46, 47, 52, 58, 65, 67, 71, 73, 73, 74, "…", 451, 451, 453, 454, 457], "ζ = 1/4*": [10, 12, 28, 31, 34, 39, 42, 46, 48, 56, 57, 64, 67, 68, 73, "…", 451, 451, 453, 454, 457], "ζ = 1/2": [25, 25, 25, 25, 39, 39, 46, 46, 56, 56, 61, 61, 67, 67, 73, 73, 76, 76, 81, 81, 83, 83, 88, 88, 96, 96, 102, 102, 104, 104, "…", 407, 407, 442, 442, 450, 450, 452, 452, 455, 455]}}, "density_of_states": {"bin_width_cm-1": 25, "percent_of_modes": [1, 7, 8, 9, 13, 8, 10, 8, 5, 0, 0, 0, 0, 6, 8, 6, 2, 4, 4]}, "mean_frequency_cm-1": 201, "mean_frequency_by_element_cm-1": {"Na": 108, "Ge": 210, "S": 234}, "debye_temperature_of_the_mean_frequency_K": 385, "widest_gap_cm-1": 121, "branch_groups": [{"branches": 76, "range_cm-1": [0, 217], "kinetic_energy_percent": {"S": 47, "Na": 32, "Ge": 21}}, {"branches": 24, "range_cm-1": [338, 415], "kinetic_energy_percent": {"S": 77, "Ge": 23}}, {"branches": 8, "range_cm-1": [432, 461], "kinetic_energy_percent": {"S": 68, "Ge": 31}}], "zero_point_energy_meV_per_atom": 37.3, "vibrational_free_energy_meV_per_atom": {"50 K": 36, "100 K": 32, "200 K": 12, "298 K": -17, "600 K": -149, "1000 K": -383}, "vibrational_entropy_J_per_K_mol_atoms": {"50 K": 4.8, "100 K": 12.4, "200 K": 24.5, "298 K": 33.1, "600 K": 49.6, "1000 K": 62.1}, "isochoric_heat_capacity_J_per_K_mol_atoms": {"50 K": 7.7, "100 K": 14.3, "200 K": 20.3, "298 K": 22.5, "600 K": 24.3, "1000 K": 24.7}, "isochoric_specific_heat_at_298_K_J_per_g_K": 0.577, "mean_on_site_force_constant_N_per_m": {"Na": 18, "Ge": 277, "S": 137}, "rms_displacement_along_one_axis_at_298_K_Å": null, "rms_displacement_along_one_axis_at_0_K_Å": null, "rms_displacement_by_axis_at_298_K_Å": null}, "structure": {"cell": {"a": 12.898, "b": 12.924, "c": 10.589}, "sites": [["Na", "8e", 0.1486, 0, 0], ["Na", "8g", 0.1635, 0.2524, 0.25], ["Ge", "8f", 0, 0.2554, 0.5807], ["Ge", "8g", 0.1384, 0.546, 0.25], ["S", "4c", 0, 0.4436, 0.25], ["S", "4c", 0, 0.8462, 0.25], ["S", "8f", 0, 0.1571, 0.0829], ["S", "8g", 0.2255, 0.9522, 0.25], ["S", "16h", 0.1446, 0.3524, 0.5779]], "relaxed_in": "r²SCAN", "starting_structure": "a measured one from the Crystallography Open Database"}, "ground_state": {"method": "r²SCAN", "program": "dft", "energy_above_hull_meV_per_atom": 7, "magnetic_order": "none"}, "notes_on_the_results": {"notes": ["The zone's boundary is listed only where a wave doubles the cell. The softest mode there has 42% of its kinetic energy on S, 39% on Ge and 18% on Na, and moves the atoms mostly along c.", "A mode at Γ or on the zone's boundary is too soft, beside the calculation's noise, to be sure of its frequency or that it's real, so the displacements are unsettled and may be far off, and the sums at 50 to 200 K are less sure than the rest.", "The remaining notes are on the crystal's structure and ground state.", "The crystal lies 7 meV per atom above another structure of this formula, one built by analogy with a form of Na₂Ge₂Se₅, in space group Pna2_1."]}, "run_times": {"this_property": ["r²SCAN single point, 140 runs: from 13 s (36 atoms, 32 k-points) to 2.7 min (72 atoms, 16 k-points) on 16 vCPUs, summing to 2.2 h.", "r²SCAN DFPT permittivity and Born charges with their ground state (36 atoms, 16 k-points, further k-points of its own for the field's response): 81 s on 16 vCPUs (Intel Xeon).", "phonopy, phonon spectrum and thermal properties from given force constants (36 atoms): 6 s on 4 vCPUs (AMD EPYC).", "phonopy, phonon density of states from given force constants (36 atoms): 3 s on 4 vCPUs (AMD EPYC).", "phonopy, phonon dispersion from given force constants (36 atoms): 2 s on 4 vCPUs (AMD EPYC).", "Together these used 35 vCPU-hours."]}}